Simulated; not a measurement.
{"formula": "Y6Co2Ge", "space_group": "Immm", "property": "relaxed structure and formation energy", "method": {"name": "r²SCAN", "program": "dft", "known_error": "On magnetic metals in our tests, it missed measured formation enthalpies by 0.08 eV per atom and volumes by 2% on average. Its competing phases and elements may have used any of our builds. Put on one zero, their energies agreed within 0.13 meV per atom in nine of ten, but about one magnetic run in fifty ended in another state."}, "notes": ["A learned potential took the relaxation's first steps, and DFT finished it. No distortion of lower symmetry was looked for, except any that an order of spins or orbitals brings, so the crystal may be unstable against one.", "The hull is built from a list of measured and predicted phases of these elements, in the same method. Most of those were relaxed by a learned potential and then loosely by DFT, which in a few left the potential's cell as it was.", "In our tests the cohesive energies of 22 transition metals missed by 0.4 eV per atom on average, and a compound carries its elements' errors in proportion.", "The states at the Fermi level are averaged over about 0.1 eV.", "A label such as Y1 counts that element's sites, in the structure's order.", "The formation energy is relative to hcp Y (ferromagnetic in r²SCAN, unlike the real metal; the moments lower that metal by about 40 meV per Y atom), ferromagnetic fcc Co (lower in r²SCAN than its usual form) and diamond Ge.", "Our list of phases has no other structure of this formula, so none was compared.", "r²SCAN puts the magnetic metals Cr, Fe and Co too low in energy beside many of their compounds, so one that has been made can seem unstable, most of all where that element is among its competing phases. In our tests, the formation energies of CoSb, Co₂P, Zr₂Co, HfCo₂, FeGe, FeSi and Cr₃Si lay about 0.1 to 0.2 eV per atom above measured ones, but those of Pt's alloys with Cr or Fe (CrPt₃, FePt, FePt₃ and Fe₃Pt) lay about as far below.", "r²SCAN can give a metal moments that are too large, or that the real one lacks, and can choose the wrong order."], "structure": {"cell": {"a": 9.344, "b": 9.636, "c": 9.848}, "sites": [["Y", "8l", 0, 0.3068, 0.2422], ["Y", "8m", 0.1823, 0, 0.1725], ["Y", "8n", 0.2771, 0.3227, 0], ["Co", "4g", 0, 0.1691, 0], ["Co", "4i", 0, 0, 0.3885], ["Ge", "2b", 0, 0.5, 0.5], ["Ge", "2d", 0.5, 0, 0.5]], "relaxed_in": "r²SCAN", "before_relaxation": {"source": "a calculated one from the Alexandria database", "space_group": "Immm", "cell": {"a": 9.362, "b": 9.572, "c": 9.82}, "sites": [["Y", "8l", 0, 0.3031, 0.2383], ["Y", "8m", 0.1866, 0, 0.1729], ["Y", "8n", 0.2784, 0.3205, 0], ["Co", "4g", 0, 0.1601, 0], ["Co", "4i", 0, 0, 0.3866], ["Ge", "2b", 0, 0.5, 0.5], ["Ge", "2d", 0.5, 0, 0.5]]}}, "values": {"formation_energy_eV_per_atom": -0.265, "energy_above_hull_meV_per_atom": 61, "cohesive_energy_eV_per_atom": 4.49, "band_gap_eV": 0.0, "states_at_fermi_level_per_eV_per_atom": 0.68, "unenhanced_sommerfeld_coefficient_mJ_per_K2_per_mol_of_atoms": 1.61, "density_g_per_cm3": 5.42, "volume_Å3_per_atom": 24.63, "magnetic_order": "antiferromagnetic", "kind_of_order_is_decided_in_this_method": true, "net_moment_μB_per_formula_unit": 0.0, "dimensions_of_bonding": 3, "is_polar": false, "nearest_neighbours_Å": {"Co–Co": 2.2, "Y–Co": 2.73, "Y–Ge": 3.03}, "neighbours": {"Y1": "2 Co at 2.73 and 3.29 Å, 2 Ge at 3.03 and 3.15 Å and 8 Y at 3.48 to 3.60 Å", "Y2": "3 Co (1 at 2.73 and 2 at 2.91 Å), 10 Y at 3.40 to 3.67 Å and 1 Ge at 3.42 Å", "Y3": "3 Co (2 at 2.91 and 1 at 2.98 Å), 2 Ge at 3.10 and 3.74 Å and 9 Y at 3.42 to 3.67 Å", "Co1": "8 Y (2 at 2.73, 4 at 2.91 and 2 at 2.98 Å), 1 Ge at 3.19 Å and 1 Co at 3.26 Å", "Co2": "1 Co at 2.20 Å and 8 Y (2 at 2.73, 4 at 2.91 and 2 at 3.29 Å)", "Ge1": "12 Y (4 at 3.15, 4 at 3.42 and 4 at 3.74 Å) [icosahedron]", "Ge2": "8 Y (4 at 3.03 and 4 at 3.10 Å) and 2 Co at 3.19 Å"}, "lowest_mixture_of_other_formulas": [{"formula": "YCo", "space_group": "R-3m", "share_of_atoms": 0.444, "formation_energy_eV_per_atom": -0.116, "structure_is_from": "the Materials Project"}, {"formula": "Y5Ge3", "space_group": "P6_3/mcm", "share_of_atoms": 0.296, "formation_energy_eV_per_atom": -0.927, "structure_is_from": "the Materials Project"}, {"formula": "Y", "share_of_atoms": 0.259}], "energy_above_that_mixture_meV_per_atom": 61}, "run_times": {"relaxation_and_ground_state": ["The learned potential PET-OMat, first guess at the structure, which DFT may not use (18 atoms): 7 s on 4 vCPUs (AMD EPYC).", "r²SCAN single point, 2 runs (18 atoms): 16 s (72 k-points, light settings) and 55 s (3×3×3 k-mesh, spin-polarised) on 4 vCPUs (AMD EPYC).", "r²SCAN single point, 24 runs (spin-polarised): from 12 s (18 atoms, 72 k-points, light settings) to 2.0 min (36 atoms, 108 k-points) on 16 vCPUs, summing to 18 min.", "r²SCAN relaxation, 5 runs (spin-polarised): from 65 s (18 atoms, 96 k-points, 6 steps) to 1.8 min (36 atoms, 48 k-points, 7 steps) on 16 vCPUs, summing to 7.1 min.", "r²SCAN single point, 3 runs (spin-polarised, light settings): from 71 s (18 atoms, 72 k-points) to 2.5 min (36 atoms, 48 k-points) on 16 vCPUs (AMD EPYC), summing to 5.1 min.", "r²SCAN single point with band energies (36 atoms, 108 k-points, bands at 78 k-points, spin-polarised): 3.0 min on 16 vCPUs (AMD EPYC).", "Together these used 9.0 vCPU-hours."]}}